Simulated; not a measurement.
{"formula": "NaTlNpCl6", "space_group": "P-31c", "property": "relaxed structure and formation energy", "method": {"name": "r²SCAN+U (U = 1 eV on Np)", "program": "dft", "known_error": "On 18 oxides and halides of Np and Pu in our tests, each left out of the fit of its elements' energies, it missed measured formation enthalpies by 0.04 eV per atom on average, but, partly against estimated enthalpies, it put some halides 0.05 to 0.27 too low."}, "notes": ["A learned potential took the relaxation's first steps, and DFT finished it. No distortion of lower symmetry was looked for, except any that an order of spins or orbitals brings, so the crystal may be unstable against one.", "The values with spin–orbit coupling rest on a further run, with no atom moved and the spins started along c. All the others leave it out.", "The hull is built from a list of measured and predicted phases of these elements, in the same method. Most of those were relaxed by a learned potential and then loosely by DFT, which in a few left the potential's cell as it was.", "The energies of the metals with a U, and of O₂, F₂ and Cl₂, each have a shift that is fitted to measured formation enthalpies.", "In our tests on halides, partly against estimated enthalpies, the method favoured trivalent Np too much, by up to 0.25 eV per atom, which bears on the energy above the hull.", "The formation energy is relative to bcc Na, hcp Tl, Np's fitted energy and Cl₂'s fitted energy.", "Our list of phases has no other structure of this formula, so none was compared.", "The moments on neptunium are the spins alone, without the orbital moment, which opposes the spin and is usually as large or larger. The real moments on neptunium, and their order, may be quite different, or they may vanish.", "Neptunium has no stable isotope, so this crystal is radioactive.", "The formation energy isn't corrected for spin–orbit coupling.", "In our tests on NpO₂ and PuO₂, the gap in r²SCAN+U was 0.9 to 1.4 eV too narrow (against the measured gaps in McCleskey et al., J. Appl. Phys. 113, 013515, 2013).", "With spin–orbit coupling a gap in r²SCAN+U is usually too narrow, so it needn't be nearer the real one than the gap without.", "r²SCAN+U can choose the wrong magnetic order, or give one to a crystal that really has none."], "caution": "Some of these results are doubtful; see the notes after them.", "structure": {"cell": {"a": 7.098, "c": 13.499}, "sites": [["Na", "2c", "1/3", "2/3", 0.25], ["Tl", "2b", 0, 0, 0], ["Np", "2d", "2/3", "1/3", 0.25], ["Cl", "12i", 0.0195, 0.3757, 0.6389]], "relaxed_in": "r²SCAN+U (U = 1 eV on Np)", "before_relaxation": {"source": "a calculated one from the Alexandria database", "space_group": "P-31c", "cell": {"a": 7.185, "c": 13.688}, "sites": [["Na", "2c", "1/3", "2/3", 0.25], ["Tl", "2b", 0, 0, 0], ["Np", "2d", "2/3", "1/3", 0.25], ["Cl", "12i", 0.0242, 0.3781, 0.6404]]}}, "values": {"formation_energy_eV_per_atom": -1.919, "energy_above_hull_meV_per_atom": 7, "band_gap_eV": 2.27, "gap_is_direct": false, "least_direct_gap_eV": 2.31, "density_g_per_cm3": 3.82, "volume_Å3_per_atom": 32.72, "magnetic_order": "ferromagnetic", "kind_of_order_is_decided_in_this_method": false, "net_moment_μB_per_formula_unit": 3.0, "band_gap_with_spin_orbit_eV": 2.14, "dimensions_of_bonding": 3, "is_polar": false, "nearest_neighbours_Å": {"Np–Cl": 2.62, "Na–Cl": 2.8, "Tl–Cl": 3.21}, "neighbours": {"Na": "6 Cl at 2.80 Å [NaCl₆ octahedron, angles 79 to 94°]", "Tl": "6 Cl at 3.21 Å [TlCl₆ octahedron]", "Np": "6 Cl at 2.62 Å [NpCl₆ octahedron, angles 85 to 94°]", "Cl": "1 Np at 2.62 Å, 1 Na at 2.80 Å and 1 Tl at 3.21 Å"}, "lowest_mixture_of_other_formulas": [{"formula": "Na2NpCl6", "space_group": "P4_2/mnm", "share_of_atoms": 0.5, "formation_energy_eV_per_atom": -2.111, "structure_is_from": "Alexandria"}, {"formula": "Tl2NpCl6", "space_group": "P2_1/c", "share_of_atoms": 0.5, "formation_energy_eV_per_atom": -1.741, "structure_is_from": "Alexandria"}], "energy_above_that_mixture_meV_per_atom": 7}, "notes_on_the_results": {"notes": ["Through its 6 Cl, Na shares edges with 3 Np, and corners with 6 Tl. Through its 6 Cl, Tl shares corners with 6 Na and 6 Np. Through its 6 Cl, Np shares edges with 3 Na, and corners with 6 Tl.", "The magnetic order is undecided, since the lowest states are too close to rank with confidence. The spins lie 7.1 Å or more apart and hardly couple, so they would be paramagnetic at all but the lowest temperatures.", "Occupations of the f shells' natural orbitals, out of 1 for each spin, with U = 1 eV on Np: Np, majority 1.00 × 3, 0.15, 0.14 × 2, 0.00 and minority 0.10, 0.09 × 2, 0.03 × 3, 0.00. These 5f orbitals are found without spin–orbit coupling, which would mix them, so the real states are combinations of them.", "The electrons with a U may settle in several states, and this is the lowest that a search found in this cell.", "The band gap runs from the top of the valence bands at Γ in the minority spin to the bottom of the conduction bands at M in the other. The least direct gap within one spin lies at a point near k = (0.33, 0.33, 0.44). Here k is in the reciprocal axes of the conventional cell."]}, "run_times": {"relaxation_and_ground_state": ["The learned potential PET-OMat, first guess at the structure, which DFT may not use (18 atoms): 7 s on 4 vCPUs (AMD EPYC).", "r²SCAN+U single point, 13 runs (18 atoms): from 31 s (12 k-points, light settings) to 7.9 min (32 k-points, spin-polarised) on 4 vCPUs (Intel Xeon), summing to 30 min.", "r²SCAN+U single point, 4 runs (36 atoms, spin-polarised, light settings): from 10 s (9 k-points) to 33 s (6 k-points) on 16 vCPUs, summing to 89 s.", "r²SCAN+U search for the lowest filling of the orbitals, 2 runs (18 atoms, 2×2×2 k-mesh, spin-polarised, light settings): 31 to 34 s each on 4 vCPUs (Intel Xeon).", "r²SCAN+U relaxation, 3 runs (18 atoms, spin-polarised): from 50 s (75 k-points, 2 steps) to 2.1 min (32 k-points, 8 steps) on 16 vCPUs (Intel Xeon), summing to 4.7 min.", "r²SCAN+U single point with band energies, 3 runs (18 atoms, spin-polarised): from 11 s (12 k-points, bands at 13 k-points) to 80 s (75 k-points, bands at 29 k-points) on 16 vCPUs, summing to 2.2 min.", "r²SCAN+U+SOC single point with band energies, 2 runs (18 atoms, 12 k-points): 67 s (bands at 13 k-points) and 5.7 min (with a search for the band edges over many further k-points) on 16 vCPUs (AMD EPYC).", "Together these used 6.1 vCPU-hours."]}}